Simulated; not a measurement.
{"formula": "Rb4IrO4", "space_group": "C2/m", "property": "Bader charges", "method": {"name": "r²SCAN, with Bader's analysis of the density", "program": "our DFT code", "known_error": "In our tests on over 100 crystals, our DFT code's and VASP's mean charges of an element differed by 0.01 e in the median, and by about 0.3 e at most, in perchlorates, where our DFT code's match a calculation with all the electrons."}, "notes": ["A Bader charge is not an oxidation state: in a salt it's usually smaller, and in an alloy it also counts how the atoms share the space.", "Our own script averages the atoms' charges, and gives any maximum of the density on a bond between two like atoms of a non-metal or metalloid to those atoms.", "The values leave out spin–orbit coupling.", "The remaining notes are on the crystal's structure and ground state.", "The magnetic orders were compared without spin–orbit coupling, which is strong on Ir, and can change which is lowest.", "r²SCAN can choose the wrong magnetic order, or give one to a crystal that really has none."], "caution": "The crystal's structure or ground state is in some doubt; see the notes after the results.", "values": {"mean_charges_e": {"Rb": 0.82, "Ir": 1.34, "O": -1.16}, "mean_basin_volumes_Å3": {"Rb": 26.1, "Ir": 19.7, "O": 16.8}}, "structure": {"cell": {"a": 9.687, "b": 6.519, "c": 6.38, "beta": 106.66}, "sites": [["Rb", "4i", 0.1904, 0, 0.5906], ["Rb", "4i", 0.3792, 0, 0.1456], ["Ir", "2a", 0, 0, 0], ["O", "8j", 0.1072, 0.2074, 0.1919]], "relaxed_in": "r²SCAN", "starting_structure": "a calculated one, made by putting other elements into a structure from the Materials Project or the Crystallography Open Database and relaxing it with the learned potential PET-OMat"}, "ground_state": {"method": "r²SCAN", "program": "our DFT code", "energy_above_hull_meV_per_atom": 0, "magnetic_order": "antiferromagnetic"}, "notes_on_the_results": {"notes": ["The remaining notes are on the crystal's structure and ground state.", "An estimate puts this formula's other structure higher. It rests on a stored DFT result in ABINIT's r²SCAN, shifted by a fit to the scale of our DFT code's r²SCAN. Only the shift depends on a structure that a learned potential relaxed.", "Without a U, the gap in r²SCAN of a compound with moments on an open d shell can be several times too narrow."]}, "run_times": {"this_property": ["Our DFT code, r²SCAN single point with Bader charges (18 atoms, 120 k-points, spin-polarised): 56 s on 16 vCPUs (Intel Xeon)."]}}